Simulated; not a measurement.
{"formula": "Ca4SbBr5", "space_group": "C2/m", "property": "refractive index and optical absorption", "method": {"name": "r²SCAN+rVV10 by independent particles, moved to HSE06's gap, without excitons, local fields, phonons or spin–orbit coupling", "program": "dft", "known_error": "In our tests on 54 crystals with direct gaps over 1.2 eV, it missed the refractive index measured below the gap by 3% on average, while Abbe numbers were about a quarter too high, and absorption near the edge was often only half the measured."}, "notes": ["If p, d or f levels of Sb form a band edge, spin–orbit coupling mixes them, which can shrink the spread between polarisations.", "The onsets share the error of HSE06's gap. In our tests on 150 semiconductors to which it gave 1 to 4 eV, HSE06 missed the measured gap by 0.3 eV on average, and was up to about 1 eV too narrow in ionic ones.", "Coordinates of k are in the reciprocal axes of the conventional cell.", "The remaining notes are on the crystal's structure and ground state.", "The gap of a halide in r²SCAN+rVV10 is typically 25 to 35% too narrow, by our tests."], "structure": {"cell": {"a": 18.497, "b": 4.33, "c": 8.466, "beta": 106.35}, "sites": [["Ca", "4i", 0.1704, 0, 0.1151], ["Ca", "4i", 0.495, 0, 0.7476], ["Sb", "2a", 0, 0, 0], ["Br", "2c", 0, 0, 0.5], ["Br", "4i", 0.3317, 0, 0.138], ["Br", "4i", 0.3283, 0, 0.6557]], "relaxed_in": "r²SCAN+rVV10", "starting_structure": "a calculated one from the Alexandria database"}, "values": {"refractive_index_at_long_wavelengths": 2.03, "electronic_permittivity": 4.14, "refractive_index_at_589_nm": 2.26, "refractive_index_at_589_nm_by_polarisation": {"at 49° from a": 2.12, "at 33° from c": 2.14, "along b": 2.53}, "birefringence_at_long_wavelengths": 0.066, "birefringence_at_589_nm": 0.403, "abbe_number": null, "onset_of_direct_absorption_at_1_per_μm_eV": 2.06, "onset_above_band_gap_eV": 0.05, "onset_of_direct_absorption_at_10_per_μm_eV": 3.44, "direct_absorption_at_589_nm_per_μm": 3.8, "efficiency_of_an_ideal_solar_cell_0.5_μm_thick_by_direct_absorption_percent": 20.2}, "ground_state": {"method": "r²SCAN+rVV10", "program": "dft", "energy_above_hull_meV_per_atom": 15, "magnetic_order": "none"}, "notes_on_the_results": {"notes": ["Every transition is moved up by 0.44 eV, which makes the least direct gap 2.06 eV, as in HSE06. The band gap in HSE06 is 2.01 eV, and without phonons nothing is absorbed between the two.", "The transition across r²SCAN+rVV10's least direct gap, at the zone-boundary point k = (1, 0, 0), is allowed: its Kane energy 2|p|²/m is 1.07 eV, as a mean over polarisations.", "Some polarisation reaches 1 per μm at 2.06 eV, and at 3.25 eV all of them do, a spread of 1.19 eV. The first polarisation lies along b and the last nearly perpendicular to the bc plane, 90° apart.", "Up to 9 eV, the mean ε₂, smoothed by 0.1 eV, has peaks of 0.68 at 2.2 eV, 3.1 at 4.1 eV and 4.7 at 7.7 eV.", "Light of 589 nm lies above the direct gap, so the index there is the real part of a complex one, which we haven't tested and which can change fast with the wavelength. The mean index doesn't rise from 656 nm to 486, where it is 2.18 and 2.16, so it has no Abbe number.", "Sunlight (AM1.5G) offers 14.4 mA/cm² above the band gap of 2.01 eV, of which a film 500 nm thick on a mirror, with no reflection at its front, absorbs 12.8. With only the radiative loss of a perfect absorber with that gap, a film's efficiency would be 20.2%."]}, "run_times": {"this_property": ["HSE06 single point with band energies (10 atoms, 36 k-points, bands at 3 k-points): 16 s on 16 vCPUs (Intel Xeon).", "r²SCAN+rVV10 single point with independent-particle optics (10 atoms, 60 k-points, 30-point k-mesh for the optics, 122 bands, k·p interpolation between the k-points): 1.7 min on 4 vCPUs (Intel Xeon).", "r²SCAN+rVV10 single point with independent-particle optics (10 atoms, 60 k-points, 1 k-point for the optics, 40 empty bands): 54 s on 4 vCPUs (Intel Xeon).", "Together these used 15 vCPU-minutes."]}}